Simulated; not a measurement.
{"subject": "Diffusion of one Ta adatom on W(100)", "series": ["Adatoms on W(100), in which the adatom changes", "Ta adatoms on metals' bcc (100) faces, in which the substrate's metal changes"], "substrate": "The cell has W₉₆ and one adatom, in 12.65 × 12.65 Å at 90°, and is 23.4 Å high. It was cut from the bcc crystal (a = 3.162 Å in r²SCAN+rVV10), and its lowest 32 atoms are held. The clean slab was relaxed in each semilocal method, also from one random shake, after which it distorted by up to 0.27 Å in r²SCAN+rVV10 (which lowers the cell by 1.60 eV). Each method keeps its own lowest structure, and the others' began from r²SCAN+rVV10's. No other reconstruction was tried, whatever the real face does.", "method": {"r²SCAN+rVV10": "Plane-wave PAW in the DFT code, with a cutoff of 450 eV (the middle of a smooth one), 3 × 3 k-points centred on Γ, Gaussian smearing of 0.15 eV extrapolated to zero, and a dipole correction. Spin is collinear, with a free moment. Each site and saddle is converged to 0.03 eV/Å on DFT's own forces, and each saddle's DFT curvature along its path is negative or nearly zero, unless a doubt says otherwise. Forces had an SCF tolerance of 1e-6 eV an atom, which is looser than the default. Each energy had the default, and the program's search for lower electronic states. In a magnetic slab that search keeps the order of the slab's moments.", "PBEsol": "Converged in the same way at its own lattice constant (-0.2%), with a cutoff of 420 eV. r²SCAN+rVV10's points didn't give its barriers, so it had a search of its own, from those paths.", "RPBE": "Converged in the same way at its own lattice constant (+1.1%), with a cutoff of 420 eV. Its points began at r²SCAN+rVV10's, and it had no search of its own for other sites or paths.", "search": "The learned potential PET-MAD-S v1.6.0 and then PET-OMat-S v1.0.0, corrected to this case's 53 r²SCAN+rVV10 points, proposed the structures. From 9 unlike places it found 2 sites and traced 3 paths between sites, and 5 exchanges with one surface atom, of which DFT followed the lowest if it came within about 0.6 eV of the hops. Every energy here is DFT's, but which sites a saddle joins, and the stability of each point in other directions, rest on that corrected potential.", "left_out": "The energies have no zero-point or thermal part, and no spin–orbit coupling. The cell is neutral, and the surface has no defects but those named."}, "known_errors": ["Against 87 measured barriers on flat faces, mostly of metals, r²SCAN+rVV10's median error is 26% (0.08 eV), more often too high than too low, which misses our mark of 20%. Between cases that share an adatom or a substrate and differ by over 0.1 eV, it has the right order in 169 of 186 pairs, with a mean error of 47% of the mean difference. The measurements have errors too, and those of different laboratories sometimes differ severalfold. On the 67 that all three have, the median errors are 25% in r²SCAN+rVV10, 26% in PBEsol and 19% in RPBE.", "Against 26 measured adsorption energies of metal atoms, nearly all on metals, r²SCAN+rVV10's median error is 26% (0.53 eV; always guessing the measured median gives 15%), and it binds too strongly in 21. That misses our mark of 10%.", "A harder search from other starts, begun on another potential, was made for 24 random cases of this sort. It changed none of 31 barriers by over 0.03 eV, and 2 more had a value in only one of the searches. Rearranged structures are only met by chance, and it met one over 0.1 eV below the usual search's lowest in 1 of those cases. In one its lowest site was 1.6 eV (20%) higher.", "In 15 random cases on flat metals, two more layers with a finer k-mesh and more vacuum changed barriers by a mean of 0.01 eV (2% of their mean size) and at most 0.03 eV, and adsorption energies by a mean of 0.04 eV (1% or less of their mean size) and at most 0.14 eV. In 1 case the larger cell gave no barrier. In one more the two cells' lowest sites were unlike structures, 2.8 eV apart.", "In 11 random cases on flat metals, a wider cell changed barriers by a mean of 0.01 eV (3% of their mean size) and at most 0.07 eV, and adsorption energies by a mean of 0.04 eV (1% of their mean size) and at most 0.11 eV. In one more the two cells' lowest sites were unlike structures, 1.1 eV apart."], "meanings": "An adsorption energy is from the clean slab and the free atom, and is negative where the atom binds. A barrier for hopping is the highest saddle on the lowest route that was found from the adatom's lowest site to a copy of it, less that site's energy. A structure counts as rearranged, and not as a site, if an atom of the slab has left its place, or if the adatom lies over 2 Å below where it would touch the slab from above (by covalent radii). In an exchange the adatom takes a surface atom's place, and that atom becomes the adatom. Its barrier also counts from the lowest site.", "doubts": ["Some of these results are doubtful; see the notes after them."], "energies_eV": {"barrier for hopping, in the easiest direction": {"r²SCAN+rVV10": 1.691, "PBEsol": 1.782, "RPBE": 1.761}, "barrier for hopping, in any other direction": {"r²SCAN+rVV10": 1.748, "PBEsol": 1.799, "RPBE": 1.791}, "barrier for exchange with a surface atom": {"r²SCAN+rVV10": 2.21, "PBEsol": 1.974, "RPBE": 2.095}, "adsorption energy": {"r²SCAN+rVV10": -8.282, "PBEsol": -9.047, "RPBE": -7.546}}, "agreement_between_methods": ["The barrier for hopping spans 0.091 eV among these 3 methods, or 5% of their mean size.", "The adsorption energy spans 1.501 eV among these 3 methods, or 18% of their mean size.", "Of the easiest hop and exchange, the easiest hop is lower in r²SCAN+rVV10, PBEsol and RPBE.", "They agree on the sign of each energy that more than one of them gives."], "rates_per_second": {"about": "At 25, 100, 250 and 400 °C, for crossing one copy of that saddle from the site that its barrier counts from, by transition-state theory with no tunnelling or recrossing. Every method takes r²SCAN+rVV10's prefactors, which treat the adatom alone, on a held slab, as a quantum harmonic oscillator. The prefactors haven't been checked against measurements, and an error of 0.1 eV in a barrier changes a rate 49-fold at 25 °C and 5.6-fold at 400 °C.", "hopping, in the easiest direction": {"prefactor": "2.8e12, 2.8e12, 2.8e12, 2.8e12 (from vibrations of 3.3, 3.3 and 4.7 THz at the site, and 3.7 and 5.0 THz across the saddle)", "r²SCAN+rVV10": "7.4e-17, 4.1e-11, 1.4e-4, 6.2e-1", "PBEsol": "2.1e-18, 2.4e-12, 1.9e-5, 1.3e-1", "RPBE": "4.8e-18, 4.6e-12, 3.1e-5, 1.8e-1", "fastest_over_slowest": "35, 17, 7.5, 4.8"}, "hopping, in any other direction": {"prefactor": "2.8e12, 2.8e12, 2.8e12, 2.8e12 (from vibrations of 3.3, 3.3 and 4.7 THz at the site, and 3.7 and 4.9 THz across the saddle)", "r²SCAN+rVV10": "8.1e-18, 7.0e-12, 4.1e-5, 2.3e-1", "PBEsol": "1.1e-18, 1.4e-12, 1.3e-5, 9.6e-2", "RPBE": "1.5e-18, 1.8e-12, 1.6e-5, 1.1e-1", "fastest_over_slowest": "7.3, 4.9, 3.1, 2.4"}, "exchange with a surface atom": {"prefactor": "2.8e12, 2.8e12, 2.8e12, 2.8e12 (assumed to be that for hopping in the easiest direction, so these rates may be tenfold off or more)", "r²SCAN+rVV10": "1.2e-25, 4.0e-18, 1.4e-9, 8.0e-5", "PBEsol": "1.2e-21, 6.2e-15, 2.7e-7, 4.7e-3", "RPBE": "1.1e-23, 1.4e-16, 1.9e-8, 5.8e-4", "fastest_over_slowest": "9.8e3, 1.5e3, 1.9e2, 58"}}, "routes_in_r²SCAN+rVV10": {"barrier for hopping, in the easiest direction": "On the corrected potential the route has 2 moves, of 3.1 and 3.1 Å, and advances by (3.2, 3.2) Å.", "barrier for hopping, in any other direction": "On the corrected potential the route has 3 moves, of 1.7, 1.7 and 3.1 Å, and advances by (3.2, -3.1) Å.", "barrier for exchange with a surface atom": "On the corrected potential the W atom that is pushed out ends 4.6 Å from where the adatom was."}, "sites_and_saddles_in_r²SCAN+rVV10": {"lowest site": {"place": "0.2 Å from a fourfold hollow", "nearest_neighbours_A": "1 W at 2.61, 2 W at 2.63, 1 W at 2.68, 1 W at 3.00", "height_over_the_clean_slab's_outermost_atom_A": 1.48, "most_displaced_atom_of_the_slab": "W, by 0.21 Å", "adatom's_Bader_charge_e": 0.11, "adatom's_Hirshfeld_moment_muB": 0.01, "cell's_moment_muB": 12.72, "change_in_the_work_function_eV": -0.35, "atoms_around_the_adatom_A": "Ta 0.00 0.00 0.00; W 1.53 -1.53 -1.47; W 1.63 1.46 -1.46; W -1.46 -1.63 -1.46; W -1.59 1.59 -1.46; W 0.02 -0.02 -3.00"}, "saddle of the hop in the easiest direction": {"energy_over_the_lowest_site_eV": 1.691, "place": "a bridge", "nearest_neighbours_A": "2 W at 2.37", "height_over_the_clean_slab's_outermost_atom_A": 1.14, "most_displaced_atom_of_the_slab": "W, by 0.42 Å", "adatom's_Bader_charge_e": 0.26, "adatom's_Hirshfeld_moment_muB": 0.09, "cell's_moment_muB": 0.12, "change_in_the_work_function_eV": -0.05, "adatom's_rough_share_of_the_motion_along_the_path": 0.73, "atoms_around_the_adatom_A": "Ta 0.00 0.00 0.00; W -0.05 2.14 -1.00; W 0.07 -2.14 -1.00; W -1.51 -0.03 -2.57; W 1.53 0.03 -2.56; W -2.88 1.45 -1.09; W 2.90 -1.45 -1.09; W -3.20 -1.36 -1.11; W 3.22 1.36 -1.11"}, "saddle of the hop in another direction": {"energy_over_the_lowest_site_eV": 1.748, "nearest_neighbours_A": "1 W at 2.38, 1 W at 2.39, 1 W at 2.84", "height_over_the_clean_slab's_outermost_atom_A": 1.08, "most_displaced_atom_of_the_slab": "W, by 0.84 Å", "adatom's_Bader_charge_e": 0.21, "adatom's_Hirshfeld_moment_muB": 0.01, "cell's_moment_muB": 0.33, "change_in_the_work_function_eV": -0.06, "adatom's_rough_share_of_the_motion_along_the_path": 0.86, "atoms_around_the_adatom_A": "Ta 0.00 0.00 0.00; W 2.19 -0.11 -0.91; W -2.20 -0.16 -0.92; W -0.02 1.40 -2.46; W 0.00 -1.69 -2.43; W 1.63 2.75 -1.05; W -1.69 -3.03 -1.05; W -1.70 3.08 -1.09; W 1.68 -3.39 -1.10"}, "saddle of the exchange": {"energy_over_the_lowest_site_eV": 2.21, "nearest_neighbours_A": "1 W at 2.54, 1 W at 2.66, 1 W at 2.73, 1 W at 2.81, 1 W at 2.97", "height_over_the_clean_slab's_outermost_atom_A": 0.77, "most_displaced_atom_of_the_slab": "W, by 1.57 Å, with its neighbours 1 W at 2.41, 1 W at 2.59, 1 W at 2.67, 1 Ta at 2.81 Å", "adatom's_Bader_charge_e": 0.32, "adatom's_Hirshfeld_moment_muB": -0.04, "change_in_the_work_function_eV": 0.02, "adatom's_rough_share_of_the_motion_along_the_path": 0.4, "atoms_around_the_adatom_A": "Ta 0.00 0.00 0.00; W 0.66 0.62 -2.37; W 2.30 -1.09 -0.76; W -1.13 2.38 -0.72; W -1.97 -2.00 -0.14; W 2.10 1.96 -0.76; W -2.47 0.50 -2.15; W 0.57 -2.54 -2.14; W -0.95 -1.02 -3.84"}, "end of the exchange": {"nearest_neighbours_A": "1 W at 2.66, 1 W at 2.72, 2 W at 2.80, 1 W at 2.81, 1 W at 2.96, 1 W at 3.01, 1 W at 3.15", "height_over_the_clean_slab's_outermost_atom_A": 0.17, "most_displaced_atom_of_the_slab": "W, by 2.76 Å, with its neighbours 1 W at 2.53, 1 W at 2.54, 1 W at 2.58, 1 Ta at 2.66, 1 W at 2.98 Å", "place": "in the place of the atom that it pushed out", "adatom's_Bader_charge_e": 0.73, "adatom's_Hirshfeld_moment_muB": -0.02, "cell's_moment_muB": 12.68, "change_in_the_work_function_eV": -0.3, "atoms_around_the_adatom_A": "Ta 0.00 0.00 0.00; W -1.69 -1.60 1.29; W 1.56 -1.54 -1.62; W -1.62 -1.54 -1.69; W 1.54 1.66 -1.65; W -1.59 1.62 -1.66; W 2.95 0.23 -0.17; W -0.13 -3.00 -0.15; W -3.15 -0.02 -0.14; W -0.02 0.04 -3.23; W -0.21 3.39 -0.19"}}, "in_the_other_searches": {"PBEsol": {"lowest site": {"place": "0.2 Å from a fourfold hollow", "nearest_neighbours_A": "1 W at 2.60, 2 W at 2.62, 1 W at 2.64, 1 W at 2.98", "size_of_the_adatom's_moment_muB": 0.0}, "saddle of the easiest hop": {"nearest_neighbours_A": "2 W at 2.39, 2 W at 2.86", "size_of_the_adatom's_moment_muB": 0.0}}}, "clean_surface": {"work_function_eV": {"r²SCAN+rVV10": 4.43, "PBEsol": 4.42, "RPBE": 4.17}, "top_layer's_d_band_centre_from_the_Fermi_level_eV": {"r²SCAN+rVV10": {"W": 0.11}}, "largest_Hirshfeld_moment_of_an_atom_muB": {"r²SCAN+rVV10": 0.47, "PBEsol": 0.0, "RPBE": 0.0}}, "free_atom": {"moment_muB": {"r²SCAN+rVV10": 3.0, "PBEsol": 3.0, "RPBE": 3.0}}, "notes_on_the_results": {"doubts": ["For the clean slab, the program warned in r²SCAN+rVV10 that a lower electronic state was seen but not reached.", "The clean slab is magnetic in r²SCAN+rVV10 (up to 0.47 μB on an atom), but not in PBEsol and RPBE. That magnetism may be an error of the functional, which its values then carry."]}, "run_times": ["r²SCAN+rVV10 relaxation of a bulk metal in the DFT code (1 atoms): 9 s on 8 vCPUs (AMD EPYC).", "r²SCAN+rVV10 relaxation of a clean slab (96 atoms): 1,709 s on 16 vCPUs (AMD EPYC).", "search for sites and paths on the learned potential PET-MAD-S v1.6.0 (97 atoms): 280 s on 8 vCPUs (Intel Xeon).", "r²SCAN+rVV10 single points that steer the search in the DFT code, 9 runs (97 atoms): 514 to 8,832 s each on 16 vCPUs (AMD EPYC, AMD EPYC 9755, Intel Xeon 6975P-C).", "search for sites and paths on the learned potential PET-OMat-S v1.0.0, corrected to the DFT points so far, 9 runs (97 atoms): 198 to 1,539 s each on 8 vCPUs (AMD EPYC, Intel Xeon).", "r²SCAN+rVV10 points that settle a minimum, and its search for lower states, in the DFT code, 3 runs (97 atoms): 1,905 to 4,920 s each on 16 vCPUs (AMD EPYC, Intel Xeon).", "convergence of a site or saddle in the DFT code, with no result as it ran out of memory, 4 runs: 2,701 to 8,813 s each on 16 vCPUs (AMD EPYC 9755, Intel Xeon).", "r²SCAN+rVV10 points that settle a saddle, and its search for lower states, in the DFT code, 4 runs (97 atoms): 2,226 to 10,750 s each on 32 vCPUs (AMD EPYC, AMD EPYC 9755, Intel Xeon).", "r²SCAN+rVV10 points that settle a saddle, and its search for lower states, in the DFT code, 2 runs (97 atoms): 2,653 to 3,054 s each on 16 vCPUs (Intel Xeon).", "r²SCAN+rVV10 single point of a clean slab, with the search for lower states, in the DFT code (96 atoms): 4,902 s on 16 vCPUs (AMD EPYC).", "r²SCAN+rVV10 states of a free atom in the DFT code (1 atoms): 49 s on 8 vCPUs (AMD EPYC).", "r²SCAN+rVV10 single points for the adatom's vibrations in the DFT code, 3 runs (97 atoms): 2,693 to 4,166 s each on 16 vCPUs (AMD EPYC 9755, Intel Xeon 6975P-C).", "PBEsol relaxation of a bulk metal in the DFT code (1 atoms): 8 s on 8 vCPUs (AMD EPYC).", "PBEsol relaxation of a clean slab, 2 runs (96 atoms): 51 to 537 s each on 16 vCPUs (AMD EPYC).", "PBEsol single point of a clean slab, with the search for lower states, in the DFT code (96 atoms): 509 s on 16 vCPUs (AMD EPYC).", "PBEsol states of a free atom in the DFT code (1 atoms): 16 s on 8 vCPUs (AMD EPYC).", "PBEsol points that settle a minimum, and its search for lower states, in the DFT code, 2 runs (97 atoms): 1,048 to 1,387 s each on 16 vCPUs (AMD EPYC 9755, Intel Xeon 6975P-C).", "PBEsol points that settle a saddle, and its search for lower states, in the DFT code, 3 runs (97 atoms): 1,503 to 2,315 s each on 16 vCPUs (AMD EPYC 9755, Intel Xeon 6975P-C).", "PBEsol single points that steer the search in the DFT code, 2 runs (97 atoms): 515 to 516 s each on 16 vCPUs (AMD EPYC 9755).", "RPBE relaxation of a bulk metal in the DFT code (1 atoms): 7 s on 8 vCPUs (AMD EPYC).", "RPBE relaxation of a clean slab, 2 runs (96 atoms): 40 to 506 s each on 16 vCPUs (AMD EPYC).", "RPBE single point of a clean slab, with the search for lower states, in the DFT code (96 atoms): 444 s on 16 vCPUs (AMD EPYC).", "RPBE states of a free atom in the DFT code (1 atoms): 17 s on 8 vCPUs (AMD EPYC).", "RPBE points that settle a minimum, and its search for lower states, in the DFT code (97 atoms): 1,222 s on 16 vCPUs (Intel Xeon 6975P-C).", "RPBE points that settle a saddle, and its search for lower states, in the DFT code, 3 runs (97 atoms): 1,610 to 3,217 s each on 16 vCPUs (AMD EPYC 9755, Intel Xeon 6975P-C)."]}